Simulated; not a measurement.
{"material": "amorphous Ge₄₁As₂₀Te₃₁Se₈", "nominal_atomic_percent": {"As": 20.0, "Ge": 41.0, "Se": 8.0, "Te": 31.0}, "how_its_cells_were_made": "A learned potential (a NEP) cooled 6 melts of about 100 atoms (starting temperature 1200 K) at 0.7 K/ps, under 0.3 GPa, and another, PET-MAD, annealed them. VASP, in r²SCAN+rVV10 without spin, then relaxed each glass's atoms and volume at 0 K. The melts were cooled under a load, which was chosen to bring six trial glasses near their measured densities. So fast a quench leaves more disorder than a real glass has, and the composition may really crystallise or unmix.", "cell": "Number 5 of 6. One cell's values scatter about the glass's.", "atoms_in_the_cell": {"As": 20, "Ge": 41, "Se": 8, "Te": 31}, "structure": {"method": "A learned potential's quench, last relaxed in r²SCAN+rVV10 by our DFT code.", "cubic_cell_side_angstrom": 14.233, "positions_angstrom": {"As": [[13.98, 3.62, 1.84], [9.43, 13.4, 8.4], [12.28, 6.97, 2.87], [1.94, 3.32, 9.22], [10.66, 9.79, 6.97], [2.29, 0.41, 2.55], [13.87, 6.87, 13.61], [8.72, 0.3, 6.34], [4.01, 0.42, 11.27], [5.61, 0.86, 0.06], [2.27, 6.31, 2.93], [12.74, 9.15, 13.65], [9.33, 0.67, 0.11], [3.97, 13.49, 13.4], [10.52, 8.72, 12.66], [11.05, 8.18, 5.09], [11.66, 12.3, 4.39], [11.04, 5.94, 6.11], [12.7, 3.89, 3.93], [11.92, 13.45, 8.16]], "Ge": [[12.34, 11.56, 6.66], [8.4, 2.42, 7.53], [4.46, 10.74, 6.46], [10.69, 5.94, 1.21], [7.38, 13.44, 0.49], [12.95, 5.74, 8.92], [9.8, 11.26, 12.22], [0.33, 1.38, 9.11], [9.31, 7.85, 0.35], [10.54, 3.96, 2.76], [2.88, 2.58, 11.37], [0.04, 14.13, 11.23], [9.66, 6.39, 8.1], [7.18, 4.05, 11.68], [14.07, 8.72, 4.93], [5.68, 13.98, 4.21], [2.22, 8.61, 3.82], [1.96, 5.32, 5.19], [8.74, 11.17, 7.7], [4.16, 6.17, 10.75], [4.68, 1.06, 2.33], [5.15, 3.1, 5.41], [2.0, 0.34, 0.14], [4.3, 9.18, 13.91], [4.4, 9.73, 10.92], [8.49, 8.61, 4.44], [7.14, 6.79, 14.02], [1.44, 8.93, 8.73], [10.44, 2.73, 8.94], [6.27, 13.88, 6.76], [10.5, 8.51, 9.03], [11.48, 1.93, 5.07], [12.66, 0.45, 0.51], [4.86, 10.82, 2.54], [1.89, 2.83, 2.91], [7.49, 4.11, 5.98], [0.08, 6.11, 1.79], [3.25, 13.06, 9.55], [9.27, 5.01, 4.59], [6.55, 0.42, 10.82], [12.11, 9.16, 1.79]], "Se": [[6.97, 11.38, 6.11], [7.93, 6.53, 3.33], [1.45, 2.96, 5.26], [10.83, 13.05, 0.33], [3.83, 12.38, 4.19], [2.94, 7.89, 12.1], [5.22, 7.33, 1.03], [12.05, 5.34, 13.52]], "Te": [[4.53, 4.15, 12.65], [2.02, 11.08, 10.69], [4.18, 5.31, 6.48], [7.5, 12.58, 2.93], [10.16, 1.08, 10.94], [9.33, 1.59, 2.62], [9.54, 9.85, 2.09], [2.24, 0.14, 7.57], [4.45, 3.69, 2.63], [6.85, 6.84, 11.37], [4.88, 8.83, 4.52], [12.75, 2.85, 7.51], [0.53, 6.76, 6.81], [13.49, 11.1, 2.92], [7.29, 11.25, 13.31], [6.17, 2.32, 8.92], [0.7, 5.17, 10.64], [0.64, 10.73, 6.63], [2.24, 9.81, 1.44], [8.39, 9.86, 9.96], [7.17, 6.33, 7.47], [0.16, 12.81, 13.85], [12.88, 8.31, 10.01], [1.21, 2.65, 13.39], [5.79, 12.34, 9.53], [10.31, 4.99, 10.24], [4.22, 8.6, 8.41], [13.27, 0.11, 4.44], [7.82, 4.33, 0.16], [12.63, 12.24, 10.34], [12.58, 1.85, 12.16]]}}, "density": {"method": "The volume that VASP's r²SCAN+rVV10 gave after the learned potential's quench.", "known_error": "It was about 4% under the measured density in 32 chalcogenide glasses and films.", "g_per_cm3": 5.22}, "thermal_conductivity": {"method": "Calculated by the harmonic theory of Allen and Feldman, in r²SCAN+rVV10 without spin, by our plane-wave PAW DFT code. That relaxed the cell's atoms again at its volume, to 0.003 eV/Å, and found its force constants by perturbation theory, at 300 eV and Γ. They were interpolated to 4×4×4 wavevectors, with the long-ranged forces of the Born charges. A mode's diffusivity sums its couplings to the others by the heat flux, and we gave that sum's delta function a Gaussian's standard deviation of 0.38 meV, which is four spacings of the lower half of the modes. The modes have Bose–Einstein statistics, and the structure is frozen at every temperature. Anharmonicity, the long free paths of sound waves, any electrons' heat and a film's interfaces are left out.", "known_error": "It usually reads low, and it failed its check on changes. For about 35 chalcogenide glasses and films at room temperature, it gave a median of about 0.75 of the measured value, and 0.6 to 1.15 for eight in ten. Most bulk selenides read about 0.7, as did Ge₂Sb₂Te₅, the best-measured film, while one laboratory's films and two Te-rich glasses mostly read high. It followed the changes among bulk Ge–Ga–Se glasses, but among like tellurides it did worse than assuming none. Other temperatures are unchecked, and many such glasses soften or crystallise below 600 K.", "at_300_k_w_per_m_k": 0.172, "along_x_y_and_z_at_300_k_w_per_m_k": [0.183, 0.175, 0.158], "by_temperature_w_per_m_k": {"100 K": 0.157, "150 K": 0.166, "200 K": 0.169, "250 K": 0.171, "300 K": 0.172, "400 K": 0.173, "500 K": 0.174, "600 K": 0.174}}, "dielectric_response": {"method": "Perturbation theory in r²SCAN+rVV10 by our DFT code, on one shifted k-point, with the ions' part from the harmonic modes at Γ. One soft mode can dominate that part in a cell.", "known_error": "These weren't checked against measurements, and defect levels in a quenched cell's gap can inflate them. In 99 chalcogenide cells the electronic constant was a median 6% above that of a method in VASP, and the static one 9%. In this cell, the program warned that the k-points may be too few for this response.", "electronic_dielectric_constant": 17.1, "static_dielectric_constant": 32.2, "mean_born_charges_e": {"As": -0.61, "Ge": 1.91, "Se": -1.99, "Te": -1.62}}, "run_times": ["r²SCAN+rVV10 relaxation, perturbation theory with a field and Allen–Feldman sums in our DFT code (100 atoms): 1,112 s on 16 vCPUs (AMD EPYC)."]}